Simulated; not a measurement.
{"formula": "Co3Ni12Al", "space_group": "P4/mmm", "property": "magnetic ground state among collinear orders", "method": {"name": "r²SCAN", "program": "dft", "known_error": "On metals of V to Ni other than oxides and halides in our tests, it told rightly whether a magnet has a net moment or is an antiferromagnet in 82 of 96, made strong magnets' net moments 14% too large on average, and gave moments to 13 of 22 that have no magnetic order. Its competing phases and elements may have used any of our builds. Put on one zero, their energies agreed within 0.13 meV per atom in nine of ten, but about one magnetic run in fifty ended in another state."}, "notes": ["The moments are spins alone, and a site's is that within a sphere whose radius is about 0.4 of its atom's shortest bond.", "A label such as Co1 counts that element's sites, in the structure's order.", "Moments that are too large can reverse the polarisation's sign, as they do in iron.", "r²SCAN puts the magnetic metals Cr, Fe and Co too low in energy beside many of their compounds, so one that has been made can seem unstable, most of all where that element is among its competing phases.", "In our tests r²SCAN made most magnetic metals' net moments too large, a few by over half. A weak moment can be several times too large, and even a large one may not be real."], "caution": "Some of these results are doubtful; see the notes after them.", "values": {"magnetic_order": "ferromagnetic", "kind_of_order_is_decided_in_this_method": true, "net_moment_μB_per_formula_unit": 13.66, "magnetisation_T": 0.93, "site_moments_μB": {"Co1": 2.09, "Co2": 2.06, "Ni1": 0.8, "Ni2": 0.47, "Ni3": 0.82, "Ni4": 0.8, "Ni5": 0.62, "Al": -0.04}, "spin_polarisation_at_fermi_level_percent": -66, "list_of_orders": [{"order": "parallel spins", "energy_meV_per_magnetic_atom": 0}, {"order": "spins opposed in none of the Co2–Ni4 pairs at 2.46 Å, none of the Co1–Ni4 pairs at 2.47 Å, none of the Co1–Ni1 pairs at 2.48 Å and all of the Ni3–Ni3 pairs at 7.04 Å", "energy_meV_per_magnetic_atom": 8.1}, {"order": "spins opposed in none of the Co2–Ni4 pairs at 2.46 Å, all of the Co1–Ni4 pairs at 2.47 Å, all of the Co1–Ni1 pairs at 2.48 Å and none of the Ni3–Ni3 pairs at 7.04 Å (0.4 to 0.8 μB on Ni)", "energy_meV_per_magnetic_atom": 34}, {"order": "spins opposed in all of the Co2–Ni4 pairs at 2.46 Å, none of the Co1–Ni4 pairs at 2.47 Å, none of the Co1–Ni1 pairs at 2.48 Å and none of the Ni3–Ni3 pairs at 7.04 Å (0.4 to 0.8 μB on Ni)", "energy_meV_per_magnetic_atom": 47}]}, "structure": {"cell": {"a": 3.488, "c": 14.093}, "sites": [["Co", "1a", 0, 0, 0], ["Co", "2g", 0, 0, 0.2486], ["Ni", "1c", 0.5, 0.5, 0], ["Ni", "1d", 0.5, 0.5, 0.5], ["Ni", "2h", 0.5, 0.5, 0.249], ["Ni", "4i", 0, 0.5, 0.1243], ["Ni", "4i", 0, 0.5, 0.3724], ["Al", "1b", 0, 0, 0.5]], "relaxed_in": "r²SCAN", "starting_structure": "a calculated one, made by putting other elements into a structure from the Materials Project or the Crystallography Open Database and relaxing it with the learned potential PET-OMat"}, "ground_state": {"method": "r²SCAN", "program": "dft", "energy_above_hull_meV_per_atom": 23}, "notes_on_the_results": {"notes": ["By their coarse meshes of k-points, the list's energies can be several meV off.", "The polarisation is averaged over about 0.1 eV, and is negative since it favours the minority spin.", "This is the lowest state found from 46 collinear starts. The list's distances and energies, per magnetic atom, are from rougher runs with fewer k-points, on the structure relaxed from parallel spins. With the two compared states relaxed and with the full k-points, the best other state lies 8.5 meV per magnetic atom higher. The list leaves out further states, from +40 up. The atoms that count as magnetic here are all of the Co and 11/12 of the Ni."]}}